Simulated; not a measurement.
{"material": "amorphous W₇₅Al₁₈Ta₇", "nominal_atomic_percent": {"Al": 18.0, "Ta": 7.0, "W": 75.0}, "how_its_cells_were_made": "The learned potential PET-MAD-S 1.6 cooled 6 melts of about 100 atoms (starting temperature 3100 to 3600 K) at 38 to 120 K/ps, with its pressure corrected to DFT's, to 45% of their starting temperature, and then to 300 K in a few ps. VASP, in r²SCAN at one k-point, without spin, then relaxed each glass's atoms and volume at 0 K. So fast a quench leaves more disorder than a real glass has, and the composition may really crystallise or unmix.", "cell": "Number 3 of 6. One cell's values scatter about the glass's.", "atoms_in_the_cell": {"Al": 17, "Ta": 7, "W": 73}, "structure": {"method": "A learned potential's quench, relaxed in r²SCAN by VASP.", "cubic_cell_side_angstrom": 11.634, "positions_angstrom": {"Al": [[3.6, 10.61, 6.0], [9.07, 6.3, 0.32], [10.97, 3.1, 9.07], [10.23, 2.79, 6.44], [7.4, 4.77, 1.49], [0.47, 2.69, 4.13], [3.52, 3.09, 8.83], [8.67, 7.95, 9.89], [10.31, 10.46, 4.34], [8.0, 4.19, 7.91], [11.41, 9.41, 9.48], [1.39, 1.87, 10.22], [4.2, 7.88, 1.74], [1.19, 4.57, 2.22], [6.87, 5.5, 5.32], [10.53, 9.86, 6.86], [1.17, 8.6, 11.52]], "Ta": [[2.82, 0.78, 0.72], [3.74, 11.26, 3.34], [7.26, 2.3, 6.1], [4.52, 0.81, 10.1], [11.37, 0.38, 8.55], [8.61, 3.58, 10.94], [8.35, 8.61, 5.26]], "W": [[4.88, 10.4, 0.52], [0.18, 5.21, 6.99], [7.05, 5.55, 10.21], [3.76, 5.19, 2.53], [5.87, 3.75, 3.38], [8.95, 0.15, 6.45], [9.43, 5.54, 5.97], [2.46, 0.42, 7.99], [8.59, 3.71, 4.07], [4.29, 6.13, 5.02], [5.93, 7.67, 9.19], [7.77, 9.47, 7.85], [0.3, 11.15, 0.03], [11.21, 6.71, 1.75], [1.4, 4.69, 9.51], [11.47, 4.39, 11.49], [8.78, 1.78, 8.69], [7.78, 10.79, 0.98], [0.48, 2.14, 1.32], [2.63, 1.49, 5.22], [6.06, 9.62, 3.04], [9.94, 9.06, 0.22], [5.9, 8.09, 6.22], [8.92, 8.81, 2.59], [1.36, 2.74, 7.21], [2.13, 4.52, 4.8], [4.8, 10.13, 8.25], [2.36, 10.53, 10.09], [3.74, 7.76, 7.54], [8.78, 6.24, 3.29], [0.23, 0.48, 5.85], [7.96, 2.12, 1.9], [7.87, 6.8, 7.62], [5.51, 5.34, 7.65], [5.49, 1.31, 4.33], [6.81, 8.08, 0.61], [4.52, 3.61, 5.82], [0.02, 9.33, 2.32], [7.18, 1.11, 10.99], [1.37, 9.83, 4.62], [3.13, 2.6, 2.81], [6.14, 3.0, 9.24], [10.08, 1.43, 11.32], [5.42, 3.29, 0.25], [4.72, 1.24, 7.02], [3.85, 8.55, 4.32], [5.67, 0.98, 1.75], [5.18, 5.89, 0.43], [10.66, 7.43, 7.67], [11.22, 6.92, 10.55], [6.3, 10.84, 5.82], [1.64, 7.4, 8.98], [0.94, 0.27, 3.04], [1.83, 7.19, 3.09], [1.52, 9.65, 7.37], [11.28, 5.31, 4.19], [6.29, 6.98, 3.04], [6.6, 10.01, 10.28], [6.77, 0.31, 8.33], [1.63, 7.27, 5.84], [3.89, 8.3, 10.72], [3.97, 5.63, 9.81], [9.79, 5.45, 9.19], [2.48, 9.79, 1.66], [10.06, 11.6, 1.91], [2.82, 5.27, 7.35], [9.84, 1.44, 4.1], [10.96, 7.82, 4.67], [10.06, 3.91, 1.95], [2.74, 3.62, 0.19], [9.14, 10.96, 9.72], [2.19, 6.25, 0.3], [7.85, 11.45, 3.7]]}}, "density": {"method": "The volume that VASP's r²SCAN gave after the learned potential's quench.", "known_error": "Against 31 measured amorphous metals it was 3% high on average, and its root-mean-square error in a change was 9%.", "g_per_cm3": 16.0}, "resistivity": {"method": "Calculated by the Kubo–Greenwood formula, in r²SCAN without spin, by our plane-wave PAW DFT code, at 500 eV on a shifted 3×3×3 mesh. The formula's delta function is broadened to a half-width of 0.1 eV at 1/e of its height. The conductivity is averaged over the axes. The structure is VASP's relaxed one, with no thermal motion, so the temperature enters only by the Fermi function. Spin–orbit coupling, localisation beyond the cell, and a real sample's impurities, voids and surfaces are left out.", "known_error": "It narrowly missed our bar on 93 measured amorphous metals with under 40% of Mn, Fe and Co. It was about 10% low on average, and the root-mean-square error of the logarithm was 26% (32% among films), against 53% for one constant. By a split made afterwards, the 71 that are based on transition metals give 21% against 28%, with 83% of clearly different pairs in the right order, where our bar is 85%. All ten that measure over 300 µΩ cm came out at 0.4 to 0.7 of that. Only one of the 93 held nitrogen, and none was a boride or phosphide of an early transition metal.", "at_300_k_microohm_cm": 165.0, "at_other_broadenings_microohm_cm": {"0.05 eV": 166.0, "0.2 eV": 163.0, "0.4 eV": 157.0}, "notes_on_the_results": {"cautions": ["Among the checked alloys that were calculated at 100 to 200 µΩ cm, one constant did as well as this method (22%), so a small difference from another such alloy may not be real."]}}, "density_of_states": {"method": "Our sums over the same levels, in r²SCAN without spin, by our plane-wave PAW DFT code, each broadened by exp(−x²/s²) with s = 0.15 eV, and counting both spins.", "known_error": "It wasn't checked against measurements. A measured Sommerfeld coefficient is larger than the bare one, by the electrons' coupling to vibrations and spins.", "at_the_fermi_level_per_ev_and_atom": 0.61}, "run_times": ["r²SCAN ground state and Kubo–Greenwood sums in our DFT code (97 atoms): 230 s on 16 vCPUs (AMD EPYC)."]}